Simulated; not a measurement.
{"material": "amorphous SiO₂/largely crystalline HfO₂ with an oxide layer of 75% Pm and 25% Ce", "family": "dipole layers between amorphous silica and largely crystalline hafnia", "design": {"dopant": "Ce", "codopant": "Pm", "share": 75}, "added_cations_1e14_per_cm2": {"Ce": 1.81, "Pm": 5.44}, "method": "Learned potentials made this structure. NEP89 quenched the two films, and PET-MAD relaxed them, and then, with every mass set to 25 u, melted the middle of the stack at 5000 K, held it at 3200 K for 4.5 ps, cooled it to 1400 K in 9 ps and then to 100 K, and relaxed it. r²SCAN in our DFT code at 500 eV (PAW, Γ point, dipole correction) then relaxed it for up to 12 steps, towards 0.12 eV/Å. Atoms tagged 0 stayed where the potentials put them, and those tagged 2 moved as one body. The undoped stacks' and crystalline oxides' values were calculated beforehand in our DFT code, with the same PAW files. A threshold shift is the vacuum step of a blank, which is the same stack with a layer of HfO₂, less this stack's. The learned potential is poor for open 4f shells, so it melted La in place of Pm, and only the DFT relaxation tells the two apart. There Pm is trivalent, with its 4f electrons held in the core, so their levels are left out of the gap.", "check_against_measurements": "This method missed its check: for six elements, differences between mean shifts were 0.32 V off, where 0.25 was allowed and predicting no change gives 0.44. That supports a large change's direction, and not its size. The other quantities are unchecked. No measured shift was compared for Ce. No measured shift was compared for Pm.", "limits": "There is no silicon channel, gate metal or fixed charge, and the layer was put at the interface by hand. The potentials have no explicit long-range electrostatics. PET-MAD's energies favour large dipoles more than r²SCAN's do, so it probably exaggerates differences between layers. The slab's free faces can set its gap. The melt's height is fixed by an assumed volume for each oxide, which the added thickness mostly repeats.", "note": "This is one small glass. Its step scatters from glass to glass by 0.6 to 1.2 V, depending on the layer, so only the mean of many is a prediction. A state's shares are as our DFT code divides it among the atoms, and another division would give other shares.", "caution": "Some of these results are doubtful; see the notes after them.", "zero_of_the_shifts": "The blank only adds HfO₂ to HfO₂, which should shift nothing, yet its vacuum step lies 0.26 ± 0.05 V from that of the stack with no layer, for an unknown cause. So the zero of these shifts is unsure by about that much, and those from the blank were mostly more negative than the measured ones.", "threshold_shift_of_all_cells_V": {"mean": -0.546, "standard_error": 0.064, "cells": 127, "mean_from_the_stack_with_no_layer": -0.279}, "r2SCAN": {"vacuum_step_hafnia_less_silica_eV": 0.059, "slab_gap_eV": 0.929, "highest_filled_state_shares": {"O": 0.95, "Si": 0.0, "Hf": 0.05, "Ce": 0.0, "Pm": 0.0}, "lowest_empty_state_shares": {"O": 0.03, "Si": 0.0, "Hf": 0.0, "Ce": 0.97, "Pm": 0.0}, "threshold_shift_V": -1.009, "largest_force_left_eV_per_angstrom": 0.068, "dopants": {"Ce": {"effective_coordination_number": 2.28, "oxygen_bond_angstrom": 2.014, "share_of_its_oxygens_on_Si": 0.6, "share_of_its_oxygens_on_Hf": 0.0}, "Pm": {"effective_coordination_number": 5.21, "oxygen_bond_angstrom": 2.354, "share_of_its_oxygens_on_Si": 0.37, "share_of_its_oxygens_on_Hf": 0.73}}, "Si_O_Si_bridges": 40, "oxygens_on_one_Si": 16, "O_O_bonds": 0}, "structure_from_the_learned_potentials": {"cell_angstrom": [10.5, 10.5, 29.0], "elements": "O O O O Si O O Si O O O Si O O Si O O Si O O O O O O O O O O Si O Si O Si O O Si O Si O O O O Si O Si O O Si O O Si Si Si O O Si O O O O O Si Si O Si Si O Si Si Si O O O O O O O O O O Hf Hf Hf Hf Hf O Hf O O Hf Hf O O O O O O O O Hf O O O Hf Hf O Hf O O Hf Hf O Hf O O Hf O O O O O O Hf O O Hf Hf Hf O O Hf Hf Hf O Hf O O O O O O O O O O Ce O O O Ce O O Pm O O O Pm Pm Pm O Pm O O O Pm", "tags": "010000101011000010001100101101100111011101101010101010001111111000110110212121212221211122121222221122121221111222212111122112112111222211111221111111111111111111111", "positions_angstrom": [[1.927, 1.31, 7.475], [10.122, 7.672, 14.316], [3.949, 4.829, 5.704], [0.362, 1.265, 5.354], [1.901, 1.433, 5.842], [4.692, 8.739, 5.22], [8.55, 4.403, 10.991], [2.369, 4.428, 5.834], [2.172, 3.956, 11.815], [0.579, 6.617, 7.278], [9.675, 0.186, 10.85], [7.004, 4.748, 11.51], [9.398, 4.539, 7.055], [5.057, 4.369, 7.904], [8.849, 8.543, 5.9], [2.846, 0.21, 5.328], [2.005, 8.425, 14.864], [0.757, 1.27, 8.591], [10.086, 7.746, 5.178], [2.122, 8.178, 5.699], [1.838, 1.457, 12.288], [10.267, 2.857, 12.272], [7.41, 8.107, 5.267], [7.438, 3.297, 8.28], [5.359, 2.558, 9.884], [5.612, 6.641, 6.513], [5.122, 8.555, 9.882], [1.524, 9.412, 11.504], [5.364, 5.053, 6.474], [10.408, 6.151, 11.688], [7.137, 2.047, 16.638], [6.166, 9.104, 7.338], [8.04, 3.655, 6.803], [6.145, 0.73, 16.724], [0.164, 4.936, 9.38], [8.809, 7.981, 9.09], [9.86, 1.13, 7.787], [2.589, 0.093, 11.883], [3.686, 0.647, 10.816], [0.844, 2.332, 9.859], [2.357, 2.89, 5.28], [7.661, 8.804, 9.893], [9.607, 5.546, 10.458], [6.804, 4.389, 5.992], [1.174, 2.749, 11.462], [1.598, 4.3, 7.289], [6.862, 6.09, 12.308], [5.981, 8.136, 6.03], [6.298, 0.279, 10.97], [1.528, 5.65, 5.079], [5.08, 0.995, 10.094], [9.491, 1.085, 6.2], [6.03, 3.767, 9.018], [8.904, 10.156, 5.748], [3.611, 9.394, 7.526], [0.962, 7.053, 5.76], [6.569, 3.381, 12.249], [10.223, 8.321, 9.799], [8.618, 6.434, 9.496], [1.154, 10.34, 9.208], [6.197, 4.929, 10.1], [0.355, 8.854, 15.146], [6.392, 9.08, 10.856], [8.875, 8.168, 7.474], [4.966, 9.235, 8.417], [0.256, 5.11, 7.793], [6.604, 6.151, 15.056], [0.326, 9.673, 10.407], [3.306, 9.262, 5.926], [3.334, 9.364, 14.594], [5.16, 0.344, 8.666], [8.444, 2.309, 5.98], [2.573, 6.511, 23.859], [2.574, 0.402, 20.186], [2.569, 1.262, 23.862], [5.956, 3.199, 16.561], [6.071, 8.952, 23.918], [3.198, 7.154, 18.115], [4.318, 1.302, 21.908], [9.424, 7.82, 20.151], [9.572, 5.14, 22.387], [4.322, 2.555, 23.492], [0.822, 7.804, 23.489], [9.718, 3.973, 18.415], [7.82, 7.804, 23.489], [8.045, 10.426, 18.328], [0.698, 6.601, 19.83], [9.606, 0.088, 20.303], [7.82, 1.304, 21.907], [0.822, 2.554, 23.49], [0.771, 1.485, 19.747], [2.572, 8.952, 23.921], [10.212, 3.519, 16.536], [0.823, 4.026, 22.101], [0.817, 1.303, 21.906], [2.572, 3.703, 23.919], [9.57, 6.508, 23.86], [7.819, 6.554, 21.905], [3.761, 2.013, 18.082], [9.765, 9.232, 18.676], [6.07, 6.511, 23.859], [9.572, 3.7, 23.913], [8.21, 7.889, 18.048], [2.574, 10.39, 22.392], [5.604, 6.941, 13.644], [6.071, 1.262, 23.862], [6.071, 5.14, 22.388], [1.159, 3.224, 18.825], [9.534, 5.291, 20.239], [7.818, 6.668, 19.716], [4.475, 0.986, 19.672], [7.821, 9.277, 22.102], [6.071, 10.391, 22.392], [9.572, 8.948, 23.913], [6.072, 3.702, 23.916], [7.844, 1.317, 19.809], [4.319, 6.552, 21.902], [5.991, 7.649, 19.18], [1.097, 8.452, 19.305], [9.463, 2.569, 19.912], [6.147, 5.293, 20.223], [4.321, 4.025, 22.102], [4.321, 7.802, 23.489], [4.666, 8.494, 14.692], [4.624, 9.906, 18.377], [7.822, 2.555, 23.49], [6.514, 9.231, 17.823], [6.203, 4.04, 18.521], [4.321, 9.275, 22.103], [2.501, 5.623, 20.258], [4.273, 1.79, 16.145], [4.3, 6.424, 19.559], [9.573, 10.39, 22.39], [0.825, 9.276, 22.103], [2.572, 5.14, 22.389], [7.821, 4.027, 22.1], [3.962, 5.867, 13.329], [7.874, 5.217, 18.162], [6.212, 0.022, 20.302], [0.325, 5.737, 18.031], [3.278, 0.032, 15.716], [9.572, 1.258, 23.862], [0.82, 6.551, 21.905], [6.022, 2.468, 19.724], [3.146, 3.213, 15.38], [1.433, 6.289, 13.236], [8.371, 0.991, 13.094], [7.065, 8.801, 15.952], [0.005, 8.596, 16.718], [8.436, 1.87, 11.4], [6.283, 8.638, 12.383], [0.215, 10.385, 14.737], [2.252, 4.604, 17.175], [4.451, 4.88, 18.257], [0.557, 0.349, 18.155], [8.104, 1.755, 15.435], [8.514, 6.79, 16.011], [6.677, 10.418, 14.303], [10.273, 2.095, 14.737], [1.238, 5.204, 14.756], [4.167, 3.499, 13.196], [7.893, 2.582, 17.992], [5.107, 1.623, 14.257], [3.398, 9.991, 13.11], [2.48, 9.313, 17.773]]}, "structure_after_r2SCAN": {"cell_angstrom": [10.5, 10.5, 29.0], "elements": "O O O O Si O O Si O O O Si O O Si O O Si O O O O O O O O O O Si O Si O Si O O Si O Si O O O O Si O Si O O Si O O Si Si Si O O Si O O O O O Si Si O Si Si O Si Si Si O O O O O O O O O O Hf Hf Hf Hf Hf O Hf O O Hf Hf O O O O O O O O Hf O O O Hf Hf O Hf O O Hf Hf O Hf O O Hf O O O O O O Hf O O Hf Hf Hf O O Hf Hf Hf O Hf O O O O O O O O O O Ce O O O Ce O O Pm O O O Pm Pm Pm O Pm O O O Pm", "tags": "010000101011000010001100101101100111011101101010101010001111111000110110212121212221211122121222221122121221111222212111122112112111222211111221111111111111111111111", "positions_angstrom": [[1.927, 1.31, 7.475], [10.234, 7.332, 14.212], [3.949, 4.829, 5.704], [0.362, 1.265, 5.354], [1.901, 1.433, 5.842], [4.692, 8.739, 5.22], [8.569, 4.323, 10.949], [2.369, 4.428, 5.834], [2.227, 3.833, 11.883], [0.579, 6.617, 7.278], [9.688, 0.221, 10.659], [7.041, 4.708, 11.512], [9.398, 4.539, 7.055], [5.057, 4.369, 7.904], [8.849, 8.543, 5.9], [2.846, 0.21, 5.328], [2.096, 8.156, 14.657], [0.757, 1.27, 8.591], [10.086, 7.746, 5.178], [2.122, 8.178, 5.699], [1.832, 1.354, 12.376], [10.277, 2.756, 12.301], [7.41, 8.107, 5.267], [7.438, 3.297, 8.28], [5.385, 2.536, 9.881], [5.612, 6.641, 6.513], [5.104, 8.534, 9.873], [1.511, 9.403, 11.418], [5.364, 5.053, 6.474], [10.453, 6.044, 11.676], [7.235, 1.824, 16.365], [6.166, 9.104, 7.338], [8.04, 3.655, 6.803], [6.27, 0.478, 16.426], [0.175, 4.887, 9.367], [8.805, 7.946, 9.089], [9.86, 1.13, 7.787], [2.598, 0.019, 11.878], [3.655, 0.68, 10.817], [0.911, 2.282, 9.896], [2.357, 2.89, 5.28], [7.646, 8.77, 9.868], [9.62, 5.492, 10.449], [6.804, 4.389, 5.992], [1.2, 2.65, 11.518], [1.598, 4.3, 7.289], [7.015, 6.057, 12.307], [5.981, 8.136, 6.03], [6.269, 0.229, 10.959], [1.528, 5.65, 5.079], [5.065, 0.979, 10.104], [9.491, 1.085, 6.2], [6.03, 3.764, 9.025], [8.904, 10.156, 5.748], [3.611, 9.394, 7.526], [0.962, 7.053, 5.76], [6.578, 3.341, 12.236], [10.218, 8.28, 9.79], [8.632, 6.391, 9.486], [1.157, 10.291, 9.1], [6.208, 4.915, 10.116], [0.461, 8.573, 14.975], [6.384, 9.031, 10.848], [8.875, 8.168, 7.474], [4.966, 9.235, 8.417], [0.256, 5.11, 7.793], [6.707, 5.864, 15.06], [0.334, 9.656, 10.316], [3.306, 9.262, 5.926], [3.384, 9.164, 14.486], [5.152, 0.342, 8.669], [8.444, 2.309, 5.98], [2.68, 6.249, 23.596], [2.687, 0.133, 19.884], [2.676, 1.0, 23.598], [6.034, 2.942, 16.284], [6.178, 8.689, 23.654], [3.371, 7.097, 17.957], [4.425, 1.039, 21.644], [9.528, 7.557, 19.915], [9.679, 4.878, 22.124], [4.429, 2.292, 23.228], [0.93, 7.541, 23.226], [9.835, 3.705, 18.14], [7.927, 7.542, 23.226], [8.13, 10.182, 18.074], [0.812, 6.33, 19.562], [9.702, -0.149, 20.047], [7.928, 1.042, 21.643], [0.929, 2.291, 23.227], [0.86, 1.241, 19.522], [2.679, 8.69, 23.658], [10.446, 3.127, 16.318], [0.93, 3.763, 21.838], [0.924, 1.04, 21.642], [2.679, 3.44, 23.656], [9.677, 6.246, 23.596], [7.926, 6.291, 21.641], [3.843, 1.874, 17.87], [9.875, 8.986, 18.46], [6.177, 6.248, 23.596], [9.679, 3.437, 23.649], [8.312, 7.662, 17.82], [2.681, 10.128, 22.129], [5.734, 6.774, 13.721], [6.178, 0.999, 23.598], [6.178, 4.878, 22.125], [1.271, 2.983, 18.646], [9.642, 5.033, 19.962], [7.935, 6.406, 19.473], [4.594, 0.794, 19.432], [7.928, 9.014, 21.838], [6.178, 10.128, 22.128], [9.679, 8.686, 23.649], [6.179, 3.44, 23.653], [7.937, 1.081, 19.548], [4.426, 6.289, 21.639], [6.116, 7.432, 18.951], [1.182, 8.196, 19.087], [9.555, 2.324, 19.642], [6.268, 5.036, 19.938], [4.428, 3.762, 21.839], [4.428, 7.54, 23.226], [4.766, 8.388, 14.645], [4.749, 9.764, 18.086], [7.929, 2.292, 23.227], [6.616, 8.979, 17.567], [6.295, 3.838, 18.219], [4.428, 9.012, 21.839], [2.614, 5.353, 19.971], [4.354, 1.502, 15.96], [4.408, 6.204, 19.302], [9.68, 10.128, 22.126], [0.932, 9.014, 21.84], [2.679, 4.877, 22.126], [7.928, 3.764, 21.837], [4.149, 5.661, 13.333], [8.007, 4.984, 17.856], [6.31, -0.199, 20.041], [0.466, 5.448, 17.753], [3.201, -0.186, 15.607], [9.679, 0.996, 23.599], [0.928, 6.289, 21.642], [6.136, 2.256, 19.426], [3.266, 2.971, 15.224], [1.544, 6.02, 13.206], [8.388, 0.706, 12.87], [7.238, 8.54, 15.662], [0.133, 8.359, 16.543], [8.409, 1.815, 11.343], [6.326, 8.562, 12.362], [0.266, 10.07, 14.482], [2.365, 4.204, 17.045], [4.554, 4.709, 17.938], [0.668, 0.112, 17.927], [8.193, 1.553, 15.143], [8.635, 6.604, 15.88], [6.747, 10.218, 14.146], [10.347, 1.747, 14.571], [1.474, 5.016, 14.78], [4.254, 3.338, 13.19], [7.997, 2.345, 17.706], [5.132, 1.346, 14.046], [3.443, 9.778, 12.993], [2.59, 9.181, 17.708]]}, "notes_on_the_results": {"known_limit": "Where our DFT code holds a lanthanide's 4f shell in the core, it uses pslibrary's PAW files with an added f projector. That projector was set by agreement with VASP, so a repeat in VASP isn't wholly independent. "}, "run_times": ["melt and quench of 2 cells with the learned potential PET-MAD, 64 runs (165 atoms): 2,588 to 6,067 s each on 4 vCPUs (AMD EPYC, Intel Xeon).", "r²SCAN relaxation in our DFT code, 128 runs (165 atoms): 529 to 2,604 s each on 16 vCPUs (AMD EPYC, Intel Xeon).", "HSE06 single point in our DFT code, 4 runs (165 atoms): 817 to 1,322 s each on 16 vCPUs (AMD EPYC, Intel Xeon)."]}